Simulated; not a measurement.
{"material": "amorphous Sc₀.₈Zr₀.₂O₁.₆ on 4H-SiC", "family": "amorphous insulators on GaN and silicon carbide", "design": {"channel": "4H-SiC", "host": "Sc", "guest": "Zr", "share": 0.2, "nitrogen": 0}, "what": "one cell of amorphous Sc₀.₈Zr₀.₂O₁.₆", "formula": "Sc32Zr8O64", "method": "Quenched from the melt with the learned potential PET-MAD, which also gave the vibrations, and relaxed with its cell in r²SCAN (our DFT code). The gap with vibrations is from one snapshot, so its difference from the gap at rest is noisy. A gap is at Γ. It passes over one filled level for every 20 anions, and up to as many empty ones that are spread over fewer than ten atoms. Our DFT code is version 0.2.0, and VASP is version 6.6.1, in our patched build r10. PET-MAD gives forces in two ways, as the gradient of its energy and by a quicker direct prediction, which needn't agree with it. This cell was quenched with the gradient, and the glasses in the method's own check against measurements with the direct forces. The optical permittivity is from r²SCAN in VASP.", "check_against_measurements": {"summary": "Barriers for holes were compared with 18 photoemission values from three groups, mostly of simple oxides on GaN. A change of insulator within one group's values was 0.63 eV off, against 1.03 eV for predicting no change, but among the metal oxides alone it was hardly better than predicting no change. Barriers for electrons failed the same check (1.6 eV off, no better than no change), and oxynitrides, the interface's own dipole and the other properties are unchecked.", "properties": {"barrier for holes": {"bar": "missed, with an error in a change of 0.63 eV, where 0.5 was allowed and predicting no change gives 1.03", "least_change_taken_as_resolved": "0.65 eV"}}, "failed": {"barrier for electrons": "an error in a change of 1.63 eV, against a bar of 0.50 and 1.60 for predicting no change"}}, "known_limit": "Against 12 measured cases on GaN and SiC, ten of this method's conduction edges were within about 0.8 eV, as often high as low. MgO's was about 3 eV too low, and that of an oxide of Al and Ti 1.5 eV too high. So a change in the barrier for electrons between insulators was no better than predicting none.", "caveats": ["By our own rule, a cell is partly crystallised if its cations' strongest Bragg peak is over half a perfect crystal's. Glassy ones have 0.15 to 0.4 of it, and some lie between.", "The hybrid's gaps of these glasses can miss those of real films by about 2 eV either way. Silica's is 9.9 eV against a measured 8.9 (Afanas'ev and Stesmans, 2000), and MgO's barriers on GaN are 2.3 eV for holes and 0.1 for electrons, against a measured 1.2 and 2.8 (Supardan and colleagues, 2019)."], "quench_ps": 13.8, "partly_crystallised": false, "density_g_cm3": 4.107, "optical_permittivity_zz": 4.282, "gap_ev": {"r2scan": 4.245, "hse06": 5.401, "dielectric_dependent_pbe0": 6.004, "dielectric_dependent_pbe0_with_vibrations": 5.7}, "cations": {"Sc": {"anions_around": 6.062, "median_bond_angstrom": 2.117}, "Zr": {"anions_around": 6.25, "median_bond_angstrom": 2.103}}, "largest_force_left_ev_angstrom": 0.021, "structure_from_learned_potential": {"lattice_angstrom": [[10.892, 0.0, 0.0], [0.0, 10.892, 0.0], [0.0, 0.0, 10.892]], "sites_fractional": [["O", 0.5783, 0.9612, 0.3372], ["Sc", 0.0685, 0.222, 0.0497], ["Sc", 0.5771, 0.1964, 0.6218], ["Sc", 0.8708, 0.4444, 0.0597], ["O", 0.3784, 0.3867, 0.9057], ["O", 0.9447, 0.3432, 0.6514], ["O", 0.2849, 0.4184, 0.5337], ["Sc", 0.5292, 0.1286, 0.2933], ["Sc", 0.3361, 0.7866, 0.6748], ["Zr", 0.8052, 0.1727, 0.9192], ["O", 0.7358, 0.3236, 0.5424], ["O", 0.9665, 0.578, 0.1672], ["Sc", 0.5611, 0.6277, 0.7223], ["Sc", 0.5651, 0.3919, 0.9395], ["O", 0.6927, 0.8253, 0.524], ["O", 0.7162, 0.7683, 0.7689], ["O", 0.717, 0.5694, 0.6115], ["O", 0.5007, 0.4201, 0.3663], ["Sc", 0.0828, 0.4567, 0.2555], ["O", 0.0307, 0.4106, 0.4365], ["Sc", 0.0059, 0.9904, 0.7417], ["Sc", 0.8332, 0.1913, 0.2244], ["O", 0.2686, 0.4459, 0.2916], ["O", 0.6682, 0.7619, 0.2821], ["O", 0.5229, 0.3736, 0.6545], ["Zr", 0.5291, 0.7896, 0.4108], ["O", 0.0354, 0.1159, 0.5925], ["Zr", 0.8176, 0.6579, 0.2626], ["O", 0.8328, 0.7874, 0.0936], ["Sc", 0.3973, 0.8047, 0.9638], ["O", 0.3643, 0.2047, 0.2338], ["O", 0.906, 0.6618, 0.4372], ["Sc", 0.6501, 0.9111, 0.1386], ["O", 0.9114, 0.1133, 0.0621], ["O", 0.0874, 0.8105, 0.1234], ["O", 0.747, 0.5003, 0.3658], ["O", 0.7294, 0.3187, 0.0681], ["Sc", 0.3213, 0.348, 0.1001], ["O", 0.4582, 0.1651, 0.4747], ["O", 0.9845, 0.8357, 0.6135], ["O", 0.3878, 0.7064, 0.3229], ["Zr", 0.8802, 0.4723, 0.5236], ["Sc", 0.2489, 0.7329, 0.1871], ["O", 0.7847, 0.0071, 0.2233], ["Zr", 0.303, 0.5805, 0.4374], ["O", 0.1615, 0.4043, 0.75], ["Sc", 0.8568, 0.1818, 0.5841], ["O", 0.5733, 0.7952, 0.0181], ["O", 0.9571, 0.3245, 0.1929], ["Sc", 0.7139, 0.6901, 0.9524], ["O", 0.4407, 0.8954, 0.5458], ["O", 0.3404, 0.875, 0.1358], ["Sc", 0.3083, 0.0502, 0.5447], ["O", 0.4888, 0.798, 0.7719], ["O", 0.3698, 0.9938, 0.9332], ["O", 0.3781, 0.5762, 0.7414], ["O", 0.6066, 0.5558, 0.8817], ["O", 0.6685, 0.2417, 0.2889], ["O", 0.8642, 0.5744, 0.9275], ["Sc", 0.8208, 0.7243, 0.6258], ["O", 0.957, 0.5881, 0.667], ["O", 0.1846, 0.9343, 0.4416], ["O", 0.9929, 0.8301, 0.8557], ["O", 0.5162, 0.0619, 0.116], ["O", 0.1511, 0.6506, 0.338], ["Sc", 0.2685, 0.5613, 0.895], ["Sc", 0.9917, 0.4547, 0.8026], ["Sc", 0.9625, 0.9445, 0.1572], ["Sc", 0.9896, 0.7083, 0.0049], ["O", 0.0847, 0.0955, 0.873], ["O", 0.7048, 0.0174, 0.966], ["Sc", 0.605, 0.4593, 0.5118], ["Zr", 0.6314, 0.4142, 0.2276], ["O", 0.6305, 0.2337, 0.8615], ["Sc", 0.349, 0.3921, 0.7127], ["O", 0.8532, 0.097, 0.7591], ["Sc", 0.5441, 0.0758, 0.9245], ["O", 0.1025, 0.0772, 0.2009], ["O", 0.9395, 0.3201, 0.928], ["O", 0.1497, 0.3972, 0.082], ["Sc", 0.3163, 0.0521, 0.122], ["Zr", 0.2575, 0.0997, 0.8284], ["O", 0.2566, 0.1893, 0.0096], ["Sc", 0.0836, 0.7186, 0.7453], ["O", 0.7028, 0.0649, 0.5636], ["O", 0.2065, 0.1891, 0.4457], ["O", 0.4957, 0.411, 0.1087], ["O", 0.234, 0.9613, 0.6992], ["O", 0.5135, 0.0629, 0.7349], ["O", 0.3217, 0.6453, 0.0451], ["Sc", 0.3438, 0.3038, 0.3935], ["O", 0.2915, 0.204, 0.6794], ["O", 0.4848, 0.6341, 0.5282], ["O", 0.2513, 0.7529, 0.834], ["Sc", 0.7677, 0.9697, 0.406], ["Sc", 0.6049, 0.9132, 0.6725], ["Sc", 0.1228, 0.3001, 0.5879], ["O", 0.2045, 0.6948, 0.5688], ["O", 0.089, 0.5943, 0.8881], ["O", 0.953, 0.8961, 0.3473], ["Zr", 0.0685, 0.784, 0.4498], ["O", 0.8862, 0.132, 0.3993], ["O", 0.7229, 0.5536, 0.133], ["Sc", 0.0704, 0.0743, 0.3916]]}, "structure_after_r2scan": {"lattice_angstrom": [[11.058, -0.01, 0.135], [-0.01, 10.784, 0.001], [0.135, 0.001, 10.824]], "sites_fractional": [["O", 0.5837, 0.9608, 0.3392], ["Sc", 0.0726, 0.2228, 0.0464], ["Sc", 0.5745, 0.1981, 0.6136], ["Sc", 0.8748, 0.4405, 0.0644], ["O", 0.367, 0.3917, 0.9012], ["O", 0.9396, 0.3443, 0.6521], ["O", 0.2843, 0.4204, 0.5304], ["Sc", 0.5256, 0.1256, 0.2929], ["Sc", 0.336, 0.7841, 0.6768], ["Zr", 0.8084, 0.1702, 0.9276], ["O", 0.7322, 0.3227, 0.548], ["O", 0.9639, 0.5746, 0.169], ["Sc", 0.5598, 0.631, 0.72], ["Sc", 0.5472, 0.3948, 0.914], ["O", 0.6915, 0.8263, 0.5239], ["O", 0.7141, 0.7725, 0.7692], ["O", 0.7154, 0.5723, 0.6084], ["O", 0.5013, 0.4213, 0.3638], ["Sc", 0.0846, 0.4566, 0.254], ["O", 0.0304, 0.4122, 0.4377], ["Sc", 0.01, 0.9949, 0.7432], ["Sc", 0.8334, 0.1922, 0.2269], ["O", 0.2713, 0.4475, 0.2861], ["O", 0.6646, 0.7557, 0.282], ["O", 0.523, 0.3771, 0.6651], ["Zr", 0.5283, 0.7893, 0.4118], ["O", 0.0347, 0.1192, 0.5909], ["Zr", 0.8133, 0.6531, 0.2629], ["O", 0.8322, 0.7842, 0.0948], ["Sc", 0.4015, 0.8038, 0.9636], ["O", 0.3632, 0.2049, 0.2312], ["O", 0.9027, 0.6637, 0.4355], ["Sc", 0.6527, 0.9102, 0.1403], ["O", 0.9192, 0.1087, 0.0636], ["O", 0.0861, 0.8045, 0.1233], ["O", 0.7478, 0.4926, 0.3649], ["O", 0.7498, 0.3042, 0.0907], ["Sc", 0.3227, 0.352, 0.0988], ["O", 0.4539, 0.1657, 0.4733], ["O", 0.9842, 0.8378, 0.614], ["O", 0.3853, 0.7133, 0.3241], ["Zr", 0.8769, 0.473, 0.5242], ["Sc", 0.2474, 0.7315, 0.1852], ["O", 0.7891, 0.0044, 0.2243], ["Zr", 0.3013, 0.5841, 0.4341], ["O", 0.1565, 0.4063, 0.744], ["Sc", 0.8552, 0.1816, 0.5879], ["O", 0.5745, 0.7952, 0.0192], ["O", 0.9689, 0.3182, 0.1945], ["Sc", 0.7151, 0.6901, 0.9506], ["O", 0.4398, 0.8992, 0.5476], ["O", 0.3356, 0.8747, 0.1331], ["Sc", 0.3035, 0.0493, 0.5419], ["O", 0.4872, 0.8007, 0.7722], ["O", 0.3738, 0.9942, 0.9334], ["O", 0.3765, 0.5804, 0.7404], ["O", 0.606, 0.5605, 0.879], ["O", 0.6649, 0.2353, 0.2988], ["O", 0.8635, 0.5704, 0.9276], ["Sc", 0.82, 0.7281, 0.6253], ["O", 0.9528, 0.591, 0.6661], ["O", 0.1832, 0.9353, 0.4388], ["O", 0.9932, 0.8324, 0.8574], ["O", 0.5156, 0.0541, 0.1197], ["O", 0.15, 0.6489, 0.3378], ["Sc", 0.2615, 0.5635, 0.8954], ["Sc", 0.9868, 0.4562, 0.8018], ["Sc", 0.9665, 0.9436, 0.158], ["Sc", 0.9869, 0.7073, 0.0048], ["O", 0.0909, 0.0995, 0.8726], ["O", 0.7075, 0.0151, 0.9728], ["Sc", 0.6055, 0.4606, 0.5093], ["Zr", 0.6307, 0.4058, 0.2215], ["O", 0.637, 0.2357, 0.8812], ["Sc", 0.3424, 0.3948, 0.7067], ["O", 0.8569, 0.0963, 0.7634], ["Sc", 0.5485, 0.0757, 0.9326], ["O", 0.112, 0.0729, 0.1964], ["O", 0.9418, 0.319, 0.9292], ["O", 0.153, 0.4033, 0.077], ["Sc", 0.3093, 0.0535, 0.1241], ["Zr", 0.2629, 0.0979, 0.8285], ["O", 0.2597, 0.1919, 0.0083], ["Sc", 0.0826, 0.721, 0.7432], ["O", 0.7023, 0.0658, 0.5666], ["O", 0.2057, 0.191, 0.4435], ["O", 0.5052, 0.3893, 0.0946], ["O", 0.2315, 0.9605, 0.6985], ["O", 0.5201, 0.0709, 0.7402], ["O", 0.3251, 0.6409, 0.0447], ["Sc", 0.3434, 0.3047, 0.3901], ["O", 0.2939, 0.2037, 0.6778], ["O", 0.4855, 0.6335, 0.5273], ["O", 0.2492, 0.7545, 0.8368], ["Sc", 0.768, 0.9716, 0.4072], ["Sc", 0.6036, 0.9174, 0.6726], ["Sc", 0.1178, 0.3033, 0.5854], ["O", 0.2042, 0.6977, 0.5681], ["O", 0.0852, 0.5952, 0.8849], ["O", 0.9573, 0.9014, 0.3494], ["Zr", 0.0665, 0.7847, 0.4487], ["O", 0.8869, 0.1333, 0.4024], ["O", 0.7229, 0.5477, 0.1321], ["Sc", 0.0702, 0.0764, 0.3903]]}, "run_times": ["r²SCAN and HSE06 on the channel's crystal in our DFT code (8 atoms): 8 s on 16 vCPUs (Intel Xeon).", "melt and quench of the insulator on the channel with PET-MAD, 10 runs (284 atoms): 745 to 1,424 s each on 16 vCPUs (AMD EPYC, Intel Xeon).", "r²SCAN relaxation of the stack in our DFT code, 10 runs (380 atoms): 248 to 356 s each on 16 vCPUs (AMD EPYC, Intel Xeon).", "melt, quench and vibrations of the glass with PET-MAD, on its energy's gradient, 6 runs (104 atoms): 3,271 to 3,430 s each on 4 vCPUs (AMD EPYC).", "r²SCAN relaxation of the glass in our DFT code, 6 runs (104 atoms): 71 to 165 s each on 16 vCPUs (AMD EPYC, Intel Xeon).", "levels of the glass in our DFT code, once with HSE06 and twice with dielectric-dependent PBE0, 6 runs (104 atoms): 218 to 514 s each on 16 vCPUs (AMD EPYC, Intel Xeon)."]}